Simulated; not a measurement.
{"formula": "Au3Sn2Bi", "space_group": "P2_1/m", "property": "orbital make-up of the electronic states", "method": {"name": "r²SCAN, with Löwdin's projections of the states", "program": "our DFT code", "known_error": "In our tests on 61 crystals, our DFT code and VASP agreed within 0.05 eV on a centre and 1 point on a share nine times in ten, but another choice of orbitals often changes a share by 10 to 60% of itself, and typically moves a centre by 0.1 eV, or by 0.3 for an early metal's d and 0.7 for a metal's p."}, "notes": ["Our DFT code projects the states on free atoms' orbitals, made orthogonal by Löwdin's method, and our own script averages over energy, so counts and shares are approximate.", "A shell's centre is the mean energy of the middle 80% of its filled states, over all its element's atoms, and its marks are the means around their 10% and 90% points. Its count includes its share of the bonds, so a formally empty shell has one too.", "Energies are from the Fermi level, and states are counted down to −12 eV, or −17 for Sn 5s, Sn 5p, Bi 6s and Bi 6p. A shell may have gaps between its marks, so its centre is a mean and needn't be a level. Weight in a distant band can pull a mark far out, and the centre too.", "Densities of states are of both spins, and are converged to about 5%, except beside narrow peaks and in dips. Those at the Fermi level are averaged over about 0.1 eV, so beside a steep edge they take in its tail.", "The rest of the states lies in shells that aren't named, such as most elements' outer s, or in no orbital, as between the atoms. Most metals' empty p shells aren't projected on, so their neighbours' counts and shares take in part of that weight.", "These states are calculated without spin–orbit coupling, which would split Au 5d, Bi 6p and Sn 5p."], "values": {"filled_shells": {"Au 5d": {"electrons_per_atom": 9.6, "centre_eV": -4.86, "lower_mark_eV": -6.0, "upper_mark_eV": -3.6}, "Sn 5s": {"electrons_per_atom": 1.7, "centre_eV": -7.06, "lower_mark_eV": -9.4, "upper_mark_eV": -1.6}, "Sn 5p": {"electrons_per_atom": 2.6, "centre_eV": -3.44, "lower_mark_eV": -6.7, "upper_mark_eV": -0.5}, "Bi 6s": {"electrons_per_atom": 1.9, "centre_eV": -11.06, "lower_mark_eV": -12.3, "upper_mark_eV": -4.3}, "Bi 6p": {"electrons_per_atom": 3.2, "centre_eV": -3.25, "lower_mark_eV": -6.4, "upper_mark_eV": -0.5}}, "states_at_the_fermi_level_per_eV_per_atom": 0.43, "mean_states_per_eV_per_atom_in_ranges_from_the_fermi_level": {"−1.5 to 0 eV": 0.43, "−0.3 to 0 eV": 0.43, "0 to 0.3 eV": 0.42, "0 to 1.5 eV": 0.41}, "shares_at_the_fermi_level_percent": {"Sn 5p": 38, "Bi 6p": 27, "Au 5d": 12, "Sn 5s": 7, "Bi 6s": 1, "the rest": 16}, "states_at_the_fermi_level_per_eV_per_atom_of_its_element": {"Au 5d": 0.1, "Sn 5s": 0.089, "Sn 5p": 0.5, "Bi 6s": 0.02, "Bi 6p": 0.7}}, "structure": {"cell": {"a": 7.425, "b": 4.237, "c": 9.459, "beta": 105.64}, "sites": [["Au", "2e", 0.1395, 0.25, 0.1514], ["Au", "2e", 0.268, 0.25, 0.511], ["Au", "2e", 0.37, 0.25, 0.8313], ["Sn", "2e", 0.5127, 0.25, 0.3306], ["Sn", "2e", 0.7446, 0.25, 0.0078], ["Bi", "2e", 0.9632, 0.25, 0.6603]], "relaxed_in": "r²SCAN", "starting_structure": "a calculated one from the Alexandria database"}, "ground_state": {"method": "r²SCAN", "program": "our DFT code", "energy_above_hull_meV_per_atom": 45, "magnetic_order": "none"}, "notes_on_the_results": {"notes": ["Within 1.5 eV of the Fermi level the density of states, per eV and atom and averaged over about 0.1 eV, is highest (0.50) at −1.35 eV. Within 1.5 eV of the Fermi level it is lowest (0.37) at +0.40 eV."]}, "run_times": {"this_property": ["Our DFT code, r²SCAN single point with density of states (12 atoms, 180 k-points, 1,152-point k-mesh for the density of states): 1.9 min on 16 vCPUs (Intel Xeon)."]}}